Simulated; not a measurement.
{"formula": "NiFe2O4", "space_group": "Imma", "property": "relaxed structure and ground state", "method": {"name": "optB88-vdW", "program": "VASP 6.6.1", "in_general": "The crystal is relaxed with density functional theory in VASP, a plane-wave PAW code, using optB88-vdW, a nonlocal van der Waals functional, with spin. DFT starts from a learned potential's guess (PET-MAD or PET-OMat) where that lies near the starting structure, and from the starting structure too where the guess goes far. A few collinear magnetic orders are tried wherever a moment survives, and the relaxation keeps the starting symmetry unless such an order lowers it. All this is at 0 K, for perfectly ordered crystals, without zero-point energy, spin–orbit coupling or a Hubbard U. VASP gives the energies, forces and stresses, and our own optimiser moves the atoms and the cell, with the stress corrected for the finite cutoff.", "caveats": ["This functional's exchange is a GGA's, which makes a magnetic insulator's gap far too narrow, or closes it. In our test rev-vdW-DF2 gave NiCl₂ 1.0 eV, where HSE06 gave 4.2.", "The ground state's runs didn't search the filling of the open d or f shell, so a state of lower energy, perhaps with a gap, may have been missed.", "The real crystal is a cubic inverse spinel, with Ni and Fe mixed on the octahedral sites. This is an ordered model of it, in Imma, whose a and b axes lie at 45° to the cube's."]}, "notes": ["This functional's exchange is a GGA's, which makes a magnetic insulator's gap far too narrow, or closes it. In our test rev-vdW-DF2 gave NiCl₂ 1.0 eV, where HSE06 gave 4.2."], "structure": {"cell": {"a": 5.868, "b": 5.913, "c": 8.266}, "sites": [["Ni", "4a", 0, 0, 0], ["Fe", "4c", 0.25, 0.25, 0.25], ["Fe", "4e", 0, 0.25, 0.6239], ["O", "8h", 0, 0.0112, 0.2481], ["O", "8i", 0.24, 0.25, 0.0075]], "relaxed_in": "optB88-vdW", "starting_structure": "a calculated one from the Materials Project", "before_relaxation": {"space_group": "Imma", "cell": {"a": 5.878, "b": 5.881, "c": 8.26}, "sites": [["Ni", "4a", 0, 0, 0], ["Fe", "4c", 0.25, 0.25, 0.25], ["Fe", "4e", 0, 0.25, 0.6225], ["O", "8h", 0, 0.0135, 0.2477], ["O", "8i", 0.2404, 0.25, 0.0084]]}}, "values": {"volume_Å3_per_atom": 10.24, "density_g_per_cm3": 5.43, "formation_energy_eV_per_atom": -1.374, "band_gap_eV": 0.0, "magnetic_order": "ferrimagnetic", "net_spin_moment_μB_per_formula_unit": 1.96, "largest_atomic_spin_moment_μB": 3.5}, "notes_on_the_results": {"notes": ["Relaxed NiFe₂O₄: space group Imma, 14 atoms in the primitive cell, 10.24 Å³ per atom, 5.43 g/cm³", "Neighbours: Ni has 6 O (4 at 2.04 and 2 at 2.05 Å) [NiO₆ octahedron, angles 87 to 93°]. Fe1 has 6 O (2 at 2.01 and 4 at 2.04 Å) [FeO₆ octahedron]. Fe2 has 4 O at 1.87 Å [FeO₄ tetrahedron]. O1 has 3 Fe (1 at 1.87 and 2 at 2.04 Å) and 1 Ni at 2.05 Å. O2 has 2 Fe at 1.87 and 2.01 Å and 2 Ni at 2.04 Å. The shortest Ni–Fe distance is 2.93 Å, Fe–Fe 2.93 Å and Ni–Ni 2.96 Å.", "Formation energy: −1.374 eV per atom, from ferromagnetic fcc Ni (space group Fm-3m), ferromagnetic bcc Fe (space group Im-3m) and O₂ molecules.", "Magnetism: ferrimagnetic, with a net moment of 1.96 μB per formula unit (μ₀M = 0.318 T). Spins are parallel out to 2.96 Å, and opposed in all of the Fe1–Fe2 pairs at 3.42 Å and in all of the Fe2–Ni pairs at 3.44 Å. The moments within atomic spheres, whose radii are about 0.4 of each atom's shortest bond and so grow with it, are Ni 1.36, Fe1 3.50, Fe2 −3.14, O1 0.10, O2 0.07 μB.", "This is the lowest state found from 31 collinear starts. On one structure close to the final one, rougher runs with fewer k-points give the states these energies in meV per Ni or Fe atom, by the share of pairs that are opposed: this order (none of Fe1–Ni at 2.93 Å and all of Fe1–Fe2 at 3.42 Å), −379; all of Fe1–Ni at 2.93 Å and all of Fe1–Fe2 at 3.42 Å, −237; half of Fe1–Ni at 2.93 Å and none of Fe1–Fe2 at 3.42 Å, −224; Fe opposed to Ni (all of Fe1–Ni at 2.93 Å and none of Fe1–Fe2 at 3.42 Å) (1.3 to 3.2 μB on Fe), −202; parallel (1.1 to 3.2 μB on Fe), 0. With each relaxed and with the full k-points, this state lies 86 meV per Ni or Fe atom below the state that parallel spins led to. Some spins of a parallel start turned over by themselves, so there is no relaxed parallel state to compare with. The list leaves out further states, from −189 up.", "Band gap (optB88-vdW): none, as the valence and conduction bands overlap, by at least 0.25 eV. The density of states at the Fermi level, averaged over about 0.1 eV, is 0.11 per eV per atom. Its spin polarisation is 6%, in favour of the majority spin. It isn't a half-metal: the minority spin has a gap of 0.10 eV, but the Fermi level lies 0.12 eV above it."]}, "run_times": {"this_calculation": ["VASP, optB88-vdW single point, 31 runs (14 atoms): from 98 s (5×5×5 k-mesh, light settings) to 72 min (5×5×5 k-mesh, spin-polarised, light settings) on 16 vCPUs, summing to 8.9 h.", "VASP, optB88-vdW single point, 6 runs (28 atoms, 64 k-points, spin-polarised, light settings): 5.9 to 95 min each on 32 vCPUs, summing to 4.4 h.", "The learned potential PET-OMat, finite-difference Hessian to precondition DFT's relaxation, 5 runs (14 atoms): 9 to 10 s each on 4 vCPUs, summing to 49 s.", "VASP, optB88-vdW relaxation, 5 runs (14 atoms, spin-polarised): from 14 min (144 k-points, 4 steps) to 1.8 h (5×5×5 k-mesh, 10 steps) on 16 vCPUs, summing to 4.1 h.", "VASP, optB88-vdW single point with band energies (14 atoms, 300 k-points, bands at 588 k-points, spin-polarised): 68 min on 16 vCPUs (AMD EPYC).", "Together these used 366 vCPU-hours."]}}